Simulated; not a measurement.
{"formula": "TiPO4", "space_group": "Cmcm", "property": "infrared spectrum", "method": {"name": "r²SCAN+U (U = 1.4 eV on Ti), from the harmonic vibrations at Γ and the Born charges, with those charges from Berry phases, and with the electronic permittivity in HSE06", "program": "dft", "known_error": "In our tests of r²SCAN on 200 measured infrared and Raman lines of 41 crystals, half of the frequencies were within 1.6% and nine in ten within 7%, soft ones worst, but no intensity was compared with a measurement; none of those tests was on a magnet."}, "notes": ["In our tests HSE06's electronic permittivity was 5% below the measured one in MnO, and 7 to 25% below PBEsol+U's in four oxides.", "By symmetry, the optical modes are 5Ag + 4B1g + 2B2g + 4B3g, seen in Raman spectra alone; 5B1u + 6B2u + 4B3u, seen in infrared spectra alone; and 3Au, seen in neither.", "The magnetic order has less symmetry than the atoms, and the modes are averaged over its domains, so any splitting that it causes is left out.", "The lines are at their harmonic, transverse frequencies. Stability away from Γ wasn't calculated. Intensities are areas, averaged over directions and for a mole of the formula as it's written. A relative one has the largest as 100, and is null where symmetry forbids the line. Brackets give the direction of the field that is absorbed. Only the main shares of the kinetic energy are given.", "The remaining notes are on the crystal's structure and ground state.", "r²SCAN+U can choose the wrong magnetic order, or give one to a crystal that really has none.", "A U can give moments to a compound with one d electron that really has none, as it does the metal SrVO₃, and VO₂, whose ions really pair."], "caution": "Some of these results are doubtful; see the notes after them.", "values": {"infrared_active_lines": 15, "strongest_line_cm-1": 939, "its_intensity_km_per_mol": 1354, "total_intensity_km_per_mol": 6168, "highest_polar_longitudinal_frequency_cm-1": 1205, "lines": [{"frequency_cm-1": 171, "symmetry": "B3g", "relative_intensity": null, "raman_active": true, "kinetic_energy": "O 69%, P 31%", "motion": "shifts PO₄ groups"}, {"frequency_cm-1": 183, "symmetry": "B1u (∥ c)", "relative_intensity": 4, "raman_active": false, "kinetic_energy": "O 53%, Ti 46%"}, {"frequency_cm-1": 193, "symmetry": "B3u (∥ a)", "relative_intensity": 3, "raman_active": false, "kinetic_energy": "O 91%", "motion": "turns PO₄ groups"}, {"frequency_cm-1": 210, "symmetry": "Au", "relative_intensity": null, "raman_active": false, "kinetic_energy": "Ti 93%"}, {"frequency_cm-1": 222, "symmetry": "B1g", "relative_intensity": null, "raman_active": true, "kinetic_energy": "O 100%", "motion": "turns PO₄ groups"}, {"frequency_cm-1": 239, "symmetry": "B1u (∥ c)", "relative_intensity": 6, "raman_active": false, "kinetic_energy": "Ti 75%"}, {"frequency_cm-1": 243, "symmetry": "Au", "relative_intensity": null, "raman_active": false, "kinetic_energy": "O 94%", "motion": "turns PO₄ groups"}, {"frequency_cm-1": 267, "symmetry": "B1g", "relative_intensity": null, "raman_active": true, "kinetic_energy": "O 68%, P 32%", "motion": "shifts PO₄ groups"}, {"frequency_cm-1": 293, "symmetry": "Ag", "relative_intensity": null, "raman_active": true, "kinetic_energy": "O 72%, P 28%", "motion": "shifts PO₄ groups"}, {"frequency_cm-1": 316, "symmetry": "B3u (∥ a)", "relative_intensity": 36, "raman_active": false, "kinetic_energy": "O 52%, Ti 48%", "motion": "stretches Ti–O"}, {"frequency_cm-1": 319, "symmetry": "B2u (∥ b)", "relative_intensity": 19, "raman_active": false, "kinetic_energy": "Ti 83%, O 17%"}, {"frequency_cm-1": 334, "symmetry": "B2g", "relative_intensity": null, "raman_active": true, "kinetic_energy": "O 100%", "motion": "turns PO₄ groups"}, {"frequency_cm-1": 396, "symmetry": "B2u (∥ b)", "relative_intensity": 8, "raman_active": false, "kinetic_energy": "Ti 54%, O 42%"}, {"frequency_cm-1": 409, "symmetry": "B1u (∥ c)", "relative_intensity": 36, "raman_active": false, "kinetic_energy": "O 63%, Ti 37%", "motion": "stretches Ti–O"}, {"frequency_cm-1": 423, "symmetry": "B3g", "relative_intensity": null, "raman_active": true, "kinetic_energy": "O 90%", "motion": "turns PO₄ groups"}, {"frequency_cm-1": 448, "symmetry": "Ag", "relative_intensity": null, "raman_active": true, "kinetic_energy": "O 100%", "motion": "bends PO₄ groups"}, {"frequency_cm-1": 449, "symmetry": "Au", "relative_intensity": null, "raman_active": false, "kinetic_energy": "O 99%", "motion": "bends PO₄ groups"}, {"frequency_cm-1": 478, "symmetry": "B2u (∥ b)", "relative_intensity": 52, "raman_active": false, "kinetic_energy": "O 81%, Ti 19%", "motion": "bends PO₄ groups"}, {"frequency_cm-1": 479, "symmetry": "B2g", "relative_intensity": null, "raman_active": true, "kinetic_energy": "O 100%", "motion": "bends PO₄ groups"}, {"frequency_cm-1": 536, "symmetry": "Ag", "relative_intensity": null, "raman_active": true, "kinetic_energy": "O 68%, P 32%", "motion": "bends PO₄ groups"}, {"frequency_cm-1": 545, "symmetry": "B2u (∥ b)", "relative_intensity": 0, "raman_active": false, "kinetic_energy": "O 58%, P 34%", "motion": "bends PO₄ groups"}, {"frequency_cm-1": 552, "symmetry": "B3u (∥ a)", "relative_intensity": 2, "raman_active": false, "kinetic_energy": "O 54%, P 37%", "motion": "bends PO₄ groups"}, {"frequency_cm-1": 554, "symmetry": "B1g", "relative_intensity": null, "raman_active": true, "kinetic_energy": "O 71%, P 29%", "motion": "bends PO₄ groups"}, {"frequency_cm-1": 657, "symmetry": "B1u (∥ c)", "relative_intensity": 11, "raman_active": false, "kinetic_energy": "O 69%, P 23%", "motion": "bends PO₄ groups"}, {"frequency_cm-1": 661, "symmetry": "B3g", "relative_intensity": null, "raman_active": true, "kinetic_energy": "O 82%, P 18%", "motion": "bends PO₄ groups"}, {"frequency_cm-1": 939, "symmetry": "B3u (∥ a)", "relative_intensity": 100, "raman_active": false, "kinetic_energy": "O 59%, P 41%", "motion": "stretches P–O antisymmetrically"}, {"frequency_cm-1": 945, "symmetry": "B2u (∥ b)", "relative_intensity": 27, "raman_active": false, "kinetic_energy": "O 80%, P 19%", "motion": "stretches P–O"}, {"frequency_cm-1": 950, "symmetry": "B1g", "relative_intensity": null, "raman_active": true, "kinetic_energy": "O 62%, P 38%", "motion": "stretches P–O antisymmetrically"}, {"frequency_cm-1": 955, "symmetry": "Ag", "relative_intensity": null, "raman_active": true, "kinetic_energy": "O 79%, P 21%", "motion": "stretches P–O"}, {"frequency_cm-1": 1044, "symmetry": "B2u (∥ b)", "relative_intensity": 84, "raman_active": false, "kinetic_energy": "O 78%, P 21%", "motion": "stretches P–O"}, {"frequency_cm-1": 1045, "symmetry": "Ag", "relative_intensity": null, "raman_active": true, "kinetic_energy": "O 82%, P 18%", "motion": "stretches P–O"}, {"frequency_cm-1": 1048, "symmetry": "B1u (∥ c)", "relative_intensity": 67, "raman_active": false, "kinetic_energy": "O 60%, P 40%", "motion": "stretches P–O antisymmetrically"}, {"frequency_cm-1": 1136, "symmetry": "B3g", "relative_intensity": null, "raman_active": true, "kinetic_energy": "O 59%, P 41%", "motion": "stretches P–O antisymmetrically"}]}, "structure": {"cell": {"a": 5.305, "b": 7.932, "c": 6.434}, "sites": [["Ti", "4a", 0, 0, 0], ["P", "4c", 0, 0.3496, 0.25], ["O", "8f", 0, 0.2423, 0.0541], ["O", "8g", 0.2411, 0.4617, 0.25]], "relaxed_in": "r²SCAN+U (U = 1.4 eV on Ti)", "starting_structure": "a measured one from the Crystallography Open Database"}, "measured": ["The measured highest Raman-active phonon that isn't an LO mode is 1138 cm⁻¹, the highest of the Raman-active modes, at room temperature, by Raman scattering, on a single crystal (Wulferding et al., arXiv:1311.6538, 2013).", "A measured frequency includes anharmonicity, which a harmonic one leaves out, and a mode that the measurement doesn't see can lie higher."], "ground_state": {"method": "r²SCAN+U", "program": "dft", "energy_above_hull_meV_per_atom": 0, "magnetic_order": "antiferromagnetic"}, "notes_on_the_results": {"notes": ["Only a few kinds of bond are examined in naming a mode's motion, so it may also stretch others. The measured lines, matched by symmetry and order, are from Wulferding et al. (arXiv:1311.6538; at 295 K).", "The second strongest line, at 1044 cm⁻¹, is 84% as strong as the strongest, so a small error could make them change places.", "The Born charges, as means over directions and each element's atoms, are 3.78 for Ti, 4.19 for P and −1.99 for O. A line's dipole needn't follow from the mean Born charges, since their principal values run from 3.06 to 4.59 for Ti and from −3.46 to −1.11 for O."]}, "run_times": {"this_property": ["r²SCAN+U finite-difference Γ-point phonons with their ground state (24 atoms, 60 k-points, spin-polarised): 14 min on 16 vCPUs (AMD EPYC).", "r²SCAN+U single point with Berry-phase polarisation, 22 runs (24 atoms, 120 k-points, spin-polarised): 54 s to 2.5 min each on 16 vCPUs (AMD EPYC), summing to 45 min.", "HSE06 single point (24 atoms, 16 k-points, spin-polarised): 2.7 min on 16 vCPUs (AMD EPYC).", "HSE06 DFPT permittivity and Born charges with their ground state (24 atoms, 16 k-points, spin-polarised): 10 min on 32 vCPUs (AMD EPYC).", "Together these used 22 vCPU-hours."]}}